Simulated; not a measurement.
{"material": "amorphous SiO₂/largely crystalline HfO₂ with an oxide layer of 75% Sn and 25% Li", "family": "dipole layers between amorphous silica and largely crystalline hafnia", "design": {"dopant": "Sn", "codopant": "Li", "share": 25}, "added_cations_1e14_per_cm2": {"Li": 1.81, "Sn": 5.44}, "method": "Learned potentials made this structure. NEP89 quenched the two films, and PET-MAD relaxed them, and then, with every mass set to 25 u, melted the middle of the stack at 5000 K, held it at 3200 K for 4.5 ps, cooled it to 1400 K in 9 ps and then to 100 K, and relaxed it. r²SCAN at 500 eV (PAW, Γ point, dipole correction) then relaxed it for up to 12 steps, towards 0.12 eV/Å. Atoms tagged 0 stayed where the potentials put them, and those tagged 2 moved as one body. The undoped stacks' and crystalline oxides' values were calculated beforehand in the DFT code, with the same PAW files. A threshold shift is the vacuum step of a blank, which is the same stack with a layer of HfO₂, less this stack's.", "check_against_measurements": "This method missed its check: for six elements, differences between mean shifts were 0.32 V off, where 0.25 was allowed and predicting no change gives 0.44. That supports a large change's direction, and not its size. The other quantities are unchecked. No measured shift was compared for Li. No measured shift was compared for Sn.", "limits": "There is no silicon channel, gate metal or fixed charge, and the layer was put at the interface by hand. The potentials have no explicit long-range electrostatics. PET-MAD's energies favour large dipoles more than r²SCAN's do, so it probably exaggerates differences between layers. The slab's free faces can set its gap. The melt's height is fixed by an assumed volume for each oxide, which the added thickness mostly repeats.", "note": "This is one small glass. Its step scatters from glass to glass by 0.6 to 1.2 V, depending on the layer, so only the mean of many is a prediction. A state's shares are as the DFT code divides it among the atoms, and another division would give other shares.", "zero_of_the_shifts": "The blank only adds HfO₂ to HfO₂, which should shift nothing, yet its vacuum step lies 0.26 ± 0.05 V from that of the stack with no layer, for an unknown cause. So the zero of these shifts is unsure by about that much, and those from the blank were mostly more negative than the measured ones.", "threshold_shift_of_all_cells_V": {"mean": -0.307, "standard_error": 0.076, "cells": 122, "mean_from_the_stack_with_no_layer": -0.059}, "r2SCAN": {"vacuum_step_hafnia_less_silica_eV": -1.036, "slab_gap_eV": 3.192, "highest_filled_state_shares": {"O": 0.95, "Si": 0.0, "Hf": 0.04, "Sn": 0.01, "Li": 0.01}, "lowest_empty_state_shares": {"O": 0.54, "Si": 0.03, "Hf": 0.07, "Sn": 0.34, "Li": 0.01}, "threshold_shift_V": 0.24, "largest_force_left_eV_per_angstrom": 0.066, "dopants": {"Li": {"effective_coordination_number": 3.24, "oxygen_bond_angstrom": 1.96, "share_of_its_oxygens_on_Si": 0.0, "share_of_its_oxygens_on_Hf": 1.0}, "Sn": {"effective_coordination_number": 5.3, "oxygen_bond_angstrom": 2.031, "share_of_its_oxygens_on_Si": 0.19, "share_of_its_oxygens_on_Hf": 0.81}}, "Si_O_Si_bridges": 44, "oxygens_on_one_Si": 8, "O_O_bonds": 0}, "structure_from_the_learned_potentials": {"cell_angstrom": [10.5, 10.5, 29.0], "elements": "O Si O O Si O O O Si O O O Si Si O O Si O O Si Si Si O O O O O O O Si Si O O Si O Si Si O Si O O O O O O O Si O O Si O Si O Si O Si O O O Si O O O Si O O Si Si O O O O O O Hf O O Hf O Hf O Hf O O Hf O O O O O O Hf O O Hf Hf O O Hf O Hf O O O O O O Hf Hf Hf O Hf O Hf Hf O Hf O O O O Hf O O O Hf Hf O O Hf O O O Hf O O Hf O O O Hf O O O O O O O O O O Sn Li O Sn O O Sn O Li Sn O Sn O Sn", "tags": "111010011110011110000000011011011100110100001000111110100110100100001011222122221211212122112121111122112111112221121122112212211222121112221221111111111111111111111", "positions_angstrom": [[0.51, 8.902, 12.676], [9.452, 9.408, 12.476], [5.892, 6.056, 9.383], [5.727, 4.44, 7.553], [2.027, 0.732, 10.972], [9.86, 3.636, 6.153], [4.069, 10.345, 7.892], [7.312, 7.764, 10.571], [2.221, 3.762, 13.717], [7.021, 3.93, 10.005], [3.092, 1.341, 9.948], [3.89, 1.062, 5.549], [5.192, 7.603, 6.337], [6.04, 0.898, 11.144], [0.601, 4.996, 10.238], [3.137, 5.903, 9.492], [1.517, 6.167, 9.567], [2.062, 2.992, 5.902], [9.553, 6.292, 6.311], [6.739, 4.906, 8.71], [4.602, 10.347, 6.346], [10.162, 10.208, 6.779], [0.714, 2.523, 8.089], [4.682, 3.587, 5.465], [3.867, 2.398, 7.808], [6.117, 9.831, 11.526], [9.22, 0.402, 13.1], [0.279, 1.008, 5.982], [8.923, 2.282, 9.347], [8.399, 8.582, 9.665], [3.622, 2.554, 6.188], [1.24, 7.433, 10.524], [4.928, 1.562, 12.094], [5.91, 8.208, 11.323], [6.201, 0.14, 6.514], [4.479, 6.776, 9.181], [1.752, 8.347, 11.766], [0.582, 1.294, 10.508], [4.22, 1.172, 8.834], [4.096, 0.057, 14.101], [7.399, 4.626, 5.577], [4.439, 8.884, 5.639], [8.222, 4.952, 8.024], [5.248, 6.187, 5.542], [5.646, 1.17, 9.587], [1.017, 6.368, 8.018], [5.783, 4.693, 5.96], [9.318, 7.638, 8.647], [10.185, 5.745, 12.792], [0.105, 4.597, 11.743], [2.302, 9.654, 10.976], [3.77, 1.31, 13.177], [8.66, 8.298, 13.34], [8.778, 4.847, 6.477], [4.655, 7.966, 10.292], [7.301, 9.563, 7.017], [8.658, 9.953, 6.238], [1.466, 3.846, 12.301], [9.466, 1.76, 15.917], [10.303, 7.266, 7.402], [7.399, 1.753, 11.43], [10.142, 0.188, 8.333], [4.367, 7.405, 7.708], [8.157, 2.937, 10.598], [7.586, 9.566, 8.619], [0.325, 8.695, 6.749], [10.347, 1.604, 9.1], [0.586, 2.57, 6.474], [9.247, 3.659, 11.581], [6.732, 8.081, 6.614], [9.205, 9.399, 10.836], [2.311, 1.226, 12.486], [8.728, 9.58, 21.521], [5.229, 6.857, 21.72], [1.73, 8.332, 23.106], [1.508, 8.412, 17.789], [3.471, 1.936, 23.529], [10.476, 0.495, 21.999], [5.222, 4.328, 21.523], [10.476, 5.744, 22.006], [6.261, 8.014, 16.117], [5.231, 8.331, 23.11], [4.974, 6.155, 17.804], [3.112, 3.135, 19.362], [6.977, 0.493, 22.007], [5.365, 5.37, 14.866], [6.975, 1.933, 23.535], [3.457, 5.564, 19.929], [10.479, 9.627, 23.473], [1.727, 6.857, 21.718], [3.424, 3.651, 16.777], [8.671, 4.522, 19.284], [1.725, 1.608, 21.714], [9.287, 8.042, 16.247], [8.723, 3.08, 23.11], [1.845, 9.783, 19.247], [3.596, 0.378, 19.763], [7.977, 5.791, 14.925], [4.959, 9.893, 15.796], [2.722, 5.218, 14.323], [1.723, 3.079, 23.107], [6.982, 9.627, 23.483], [5.374, 2.493, 18.796], [0.648, 3.575, 17.842], [3.478, 7.187, 23.529], [3.882, 9.644, 17.495], [8.732, 2.649, 18.737], [3.413, 7.486, 17.633], [10.186, 1.642, 17.729], [9.511, 6.797, 14.365], [10.475, 1.932, 23.531], [3.477, 5.744, 22.004], [8.728, 6.858, 21.719], [5.052, 4.446, 19.181], [3.664, 1.73, 18.043], [8.726, 1.61, 21.717], [10.395, 7.051, 17.669], [3.638, 2.853, 13.853], [3.481, 9.63, 23.481], [10.48, 7.185, 23.534], [10.478, 5.413, 19.796], [5.155, 3.353, 15.605], [5.234, 9.578, 21.524], [5.227, 1.606, 21.721], [6.871, 5.156, 19.838], [8.73, 8.331, 23.107], [6.976, 5.743, 22.008], [9.962, 8.058, 19.301], [8.577, 5.815, 17.729], [3.476, 0.494, 22.004], [6.966, 4.376, 23.484], [1.733, 9.578, 21.52], [1.665, 0.899, 17.941], [5.223, 3.081, 23.109], [7.018, 0.244, 19.955], [10.496, 0.246, 19.828], [5.352, 9.544, 19.248], [8.717, 4.33, 21.526], [6.98, 7.183, 23.535], [1.723, 4.328, 21.524], [6.747, 6.031, 16.555], [10.468, 4.375, 23.48], [3.472, 4.378, 23.481], [6.169, 10.416, 17.529], [8.982, 10.426, 17.747], [2.765, 7.558, 12.711], [1.908, 5.922, 17.792], [3.767, 7.93, 15.568], [7.141, 8.41, 18.768], [7.051, 10.33, 15.132], [1.194, 3.238, 14.846], [1.617, 4.534, 16.273], [7.037, 4.686, 13.777], [3.686, 8.278, 19.457], [8.7, 9.536, 19.546], [5.617, 7.41, 12.717], [6.3, 4.115, 17.043], [1.765, 4.532, 19.418], [4.629, 1.476, 16.207], [6.989, 1.579, 18.54], [4.11, 6.784, 13.951], [6.817, 2.781, 14.423], [7.71, 9.239, 16.747], [0.347, 6.048, 15.783], [8.179, 1.336, 14.492]]}, "structure_after_r2SCAN": {"cell_angstrom": [10.5, 10.5, 29.0], "elements": "O Si O O Si O O O Si O O O Si Si O O Si O O Si Si Si O O O O O O O Si Si O O Si O Si Si O Si O O O O O O O Si O O Si O Si O Si O Si O O O Si O O O Si O O Si Si O O O O O O Hf O O Hf O Hf O Hf O O Hf O O O O O O Hf O O Hf Hf O O Hf O Hf O O O O O O Hf Hf Hf O Hf O Hf Hf O Hf O O O O Hf O O O Hf Hf O O Hf O O O Hf O O Hf O O O Hf O O O O O O O O O O Sn Li O Sn O O Sn O Li Sn O Sn O Sn", "tags": "111010011110011110000000011011011100110100001000111110100110100100001011222122221211212122112121111122112111112221121122112212211222121112221221111111111111111111111", "positions_angstrom": [[0.402, 8.728, 12.714], [9.431, 9.484, 12.407], [5.887, 6.047, 9.396], [5.727, 4.44, 7.553], [1.986, 0.783, 10.974], [9.86, 3.636, 6.153], [4.069, 10.345, 7.892], [7.34, 7.784, 10.538], [2.291, 3.866, 13.585], [7.03, 3.935, 10.007], [3.086, 1.287, 9.937], [3.89, 1.062, 5.549], [5.192, 7.603, 6.337], [6.066, 0.94, 11.08], [0.578, 4.976, 10.144], [3.142, 5.904, 9.508], [1.519, 6.157, 9.547], [2.062, 2.992, 5.902], [9.553, 6.292, 6.311], [6.739, 4.906, 8.71], [4.602, 10.347, 6.346], [10.162, 10.208, 6.779], [0.714, 2.523, 8.089], [4.682, 3.587, 5.465], [3.867, 2.398, 7.808], [6.124, 9.88, 11.456], [9.404, 0.505, 12.979], [0.279, 1.008, 5.982], [8.913, 2.286, 9.306], [8.424, 8.6, 9.642], [3.622, 2.554, 6.188], [1.218, 7.419, 10.496], [4.963, 1.677, 11.972], [5.936, 8.259, 11.252], [6.201, 0.14, 6.514], [4.479, 6.776, 9.181], [1.682, 8.332, 11.749], [0.56, 1.374, 10.518], [4.22, 1.172, 8.834], [4.129, 0.175, 13.932], [7.399, 4.626, 5.577], [4.439, 8.884, 5.639], [8.222, 4.952, 8.024], [5.248, 6.187, 5.542], [5.673, 1.209, 9.527], [1.017, 6.368, 8.018], [5.783, 4.693, 5.96], [9.318, 7.638, 8.647], [10.191, 5.824, 12.634], [0.109, 4.622, 11.662], [2.111, 9.699, 11.011], [3.813, 1.459, 13.064], [8.506, 8.468, 13.229], [8.778, 4.847, 6.477], [4.672, 8.014, 10.233], [7.301, 9.563, 7.017], [8.658, 9.953, 6.238], [1.493, 3.917, 12.198], [9.503, 2.101, 15.612], [10.303, 7.266, 7.402], [7.451, 1.745, 11.412], [10.142, 0.188, 8.333], [4.367, 7.405, 7.708], [8.179, 2.947, 10.57], [7.586, 9.566, 8.619], [0.325, 8.695, 6.749], [10.347, 1.604, 9.1], [0.586, 2.57, 6.474], [9.272, 3.647, 11.56], [6.732, 8.081, 6.614], [9.253, 9.447, 10.768], [2.328, 1.347, 12.441], [8.792, 9.955, 21.194], [5.293, 7.232, 21.394], [1.793, 8.707, 22.78], [1.651, 8.679, 17.482], [3.534, 2.311, 23.203], [10.539, 0.87, 21.673], [5.286, 4.703, 21.197], [10.539, 6.119, 21.68], [6.396, 8.263, 15.844], [5.295, 8.706, 22.784], [5.123, 6.418, 17.557], [3.193, 3.446, 19.135], [7.04, 0.868, 21.681], [5.431, 5.532, 14.67], [7.038, 2.308, 23.208], [3.522, 5.918, 19.578], [10.543, 10.002, 23.147], [1.79, 7.232, 21.392], [3.545, 3.949, 16.573], [8.743, 4.807, 18.999], [1.789, 1.983, 21.388], [9.422, 8.304, 15.989], [8.787, 3.455, 22.784], [1.866, 10.061, 18.946], [3.627, 0.691, 19.453], [8.068, 6.0, 14.715], [5.084, 10.092, 15.576], [2.761, 5.352, 14.154], [1.787, 3.454, 22.781], [7.046, 10.002, 23.157], [5.431, 2.762, 18.499], [0.754, 3.849, 17.603], [3.542, 7.562, 23.203], [4.061, 9.83, 17.279], [8.821, 2.948, 18.427], [3.524, 7.712, 17.491], [10.267, 1.948, 17.408], [9.594, 7.017, 14.144], [10.539, 2.308, 23.204], [3.54, 6.119, 21.678], [8.792, 7.233, 21.393], [5.127, 4.714, 18.903], [3.687, 2.038, 17.779], [8.789, 1.985, 21.391], [10.525, 7.345, 17.448], [3.723, 3.012, 13.684], [3.545, 10.005, 23.155], [10.544, 7.56, 23.208], [10.551, 5.78, 19.457], [5.308, 3.567, 15.425], [5.298, 9.953, 21.198], [5.29, 1.981, 21.394], [6.95, 5.455, 19.527], [8.794, 8.706, 22.781], [7.04, 6.118, 21.682], [10.201, 8.516, 19.027], [8.679, 6.151, 17.492], [3.54, 0.869, 21.678], [7.03, 4.751, 23.158], [1.796, 9.954, 21.194], [1.739, 1.147, 17.606], [5.287, 3.456, 22.783], [7.102, 0.592, 19.635], [10.55, 0.661, 19.507], [5.446, 9.847, 18.974], [8.781, 4.705, 21.2], [7.044, 7.558, 23.209], [1.787, 4.703, 21.198], [6.887, 6.295, 16.348], [10.532, 4.75, 23.154], [3.536, 4.754, 23.155], [6.316, 10.681, 17.227], [9.11, 10.712, 17.402], [2.796, 7.627, 12.618], [1.988, 6.198, 17.525], [3.861, 8.096, 15.414], [7.273, 8.712, 18.514], [7.137, 10.599, 14.82], [1.311, 3.357, 14.754], [1.722, 4.805, 16.034], [7.044, 4.986, 13.554], [3.765, 8.595, 19.269], [8.794, 9.894, 19.225], [5.654, 7.454, 12.623], [6.469, 4.362, 16.83], [1.841, 4.837, 19.133], [4.69, 1.702, 15.97], [7.062, 1.891, 18.195], [4.158, 6.916, 13.851], [6.897, 3.036, 14.167], [7.842, 9.508, 16.425], [0.424, 6.283, 15.561], [8.264, 1.599, 14.181]]}, "run_times": ["melt and quench of 2 cells with the learned potential PET-MAD, 64 runs (165 atoms): 2,043 to 7,352 s each on 4 vCPUs (AMD EPYC, Intel Xeon).", "r²SCAN relaxation, 126 runs (165 atoms): 115 to 735 s each on 16 vCPUs (AMD EPYC, Intel Xeon).", "HSE06 single point, 3 runs (165 atoms): 440 to 572 s each on 16 vCPUs (AMD EPYC)."]}